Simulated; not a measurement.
{"formula": "InPuSn2Cl8", "space_group": "P-1", "property": "magnetic ground state among collinear orders", "method": {"name": "r²SCAN+U (U = 1 eV on Pu)", "program": "dft", "known_error": "Our tests don't give its error for the magnetic order of a compound of Np or Pu, and it can choose the wrong order, or give one to a crystal that really has none."}, "notes": ["The moments are spins alone, and a site's is that within a sphere whose radius is about 0.4 of its atom's shortest bond.", "The values with spin–orbit coupling rest on a further run, with no atom moved and the spins started along c. All the others leave it out. A small change in an actinide's spin doesn't show that the coupling matters little.", "The moments on plutonium are the spins alone, without the orbital moment, which opposes the spin and is usually as large or larger. The real moments on plutonium, and their order, may be quite different, or they may vanish. With five 5f electrons plutonium's real moment is about 1 μB at most, and with six it is zero, so a larger spin here doesn't mean a larger real moment."], "caution": "Some of these results are doubtful; see the notes after them.", "structure": {"cell": {"a": 6.196, "b": 6.773, "c": 9.24, "alpha": 85.88, "beta": 87.06, "gamma": 89.41}, "sites": [["In", "1a", 0, 0, 0], ["Pu", "1b", 0, 0, 0.5], ["Sn", "2i", 0.5147, 0.4988, 0.2462], ["Cl", "2i", 0.2196, 0.8248, 0.2812], ["Cl", "2i", 0.2631, 0.8688, 0.7161], ["Cl", "2i", 0.2568, 0.3375, 0.4612], ["Cl", "2i", 0.267, 0.3675, 0.068]], "relaxed_in": "r²SCAN+U (U = 1 eV on Pu)", "starting_structure": "a calculated one from the Alexandria database"}, "values": {"magnetic_order": "ferromagnetic", "kind_of_order_is_decided_in_this_method": false, "net_moment_μB_per_formula_unit": 5.0, "magnetisation_T": 0.15, "site_moments_μB": {"Pu": 4.72}, "with_spin_orbit": {"sizes_of_spin_moments_μB": {"Pu": 4.55}, "net_spin_moment_μB_per_formula_unit": 4.85}, "without_it_on_the_same_k_points": {"sizes_of_spin_moments_μB": {"Pu": 4.72}, "net_spin_moment_μB_per_formula_unit": 5.0}, "list_of_orders": [{"order": "parallel spins", "energy_meV_per_magnetic_atom": 0}, {"order": "spins opposed in none of the Pu–Pu pairs at 6.20 Å, all at 6.77 Å and none at 9.24 Å", "energy_meV_per_magnetic_atom": 0.0}, {"order": "spins opposed in none of the Pu–Pu pairs at 6.20 Å, all at 6.77 Å and all at 9.24 Å", "energy_meV_per_magnetic_atom": 0.0}, {"order": "spins opposed in all of the Pu–Pu pairs at 6.20 Å, all at 6.77 Å and none at 9.24 Å", "energy_meV_per_magnetic_atom": 0.1}]}, "ground_state": {"method": "r²SCAN+U", "program": "dft", "energy_above_hull_meV_per_atom": 57}, "notes_on_the_results": {"notes": ["By their coarse meshes of k-points, the list's energies can be several meV off.", "The lowest orders that were compared lie within 1 meV per magnetic atom of each other, so in this method the crystal would order only below about 10 K, if at all, unless other pairs of spins couple more strongly.", "The magnetic order is undecided, since the lowest states are too close to rank with confidence. One of them has opposed spins and no net moment, and the values are for another.", "This is the lowest state found from eight collinear starts. The list's distances and energies, per Pu, are from rougher runs with fewer k-points, on the structure relaxed from parallel spins. With the full k-points, and relaxed only where that promised a gain, the best other state lies 0.1 meV per Pu higher. The gap depends on the order: in r²SCAN+U and on the same k-points, another state, with opposed spins and no net moment, has a gap that is 0.08 eV wider. The list leaves out further states, from +0.1 up.", "The electrons with a U may settle in several states, and this is the lowest that a search found in this cell."]}}